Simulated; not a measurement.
{"formula": "Hf3Zr3AlSb2", "space_group": "P-62m", "property": "plasma frequency and Fermi velocity", "method": {"name": "r²SCAN", "program": "The DFT code and BoltzTraP2 26.3.1", "known_error": "In our tests on 28 metals, its plasma frequencies missed the measured ones by 13% in the median and were mostly too high, most of all in the magnets Fe and FeSn, at 1.7 and 2.6 times the measured."}, "notes": ["BoltzTraP2 interpolated the bands from 108 irreducible k-points. The sums over the Fermi surface are at 300 K, without spin–orbit coupling. The plasma frequency is Drude's, unscreened. All electrons are taken to have one mean free path λ, which isn't calculated. Correlations that make electrons heavier are left out."], "structure": {"cell": {"a": 7.532, "c": 3.993}, "sites": [["Hf", "3f", 0.2405, 0, 0], ["Zr", "3g", 0.5987, 0, 0.5], ["Al", "1b", 0, 0, 0.5], ["Sb", "2c", "1/3", "2/3", 0]], "relaxed_in": "r²SCAN", "starting_structure": "a calculated one from the Open Quantum Materials Database"}, "values": {"plasma_frequency_eV": 1.86, "rms_fermi_velocity_1e5_m_per_s": 3.0, "resistivity_times_mean_free_path_1e-16_ohm_m2": 44.4, "lowest_plasma_frequency_eV": 1.28, "highest_plasma_frequency_eV": 2.67, "resistivity_times_mean_free_path_along_best_axis_1e-16_ohm_m2": 22.5, "resistivity_times_mean_free_path_along_worst_axis_1e-16_ohm_m2": 86.7}, "ground_state": {"method": "r²SCAN", "program": "dft", "energy_above_hull_meV_per_atom": 0, "magnetic_order": "none"}, "notes_on_the_results": {"notes": ["The plasma frequency is 1.28 eV in the ab plane and 2.67 along c, with a root mean square of 1.86. On their own k-mesh, these sums have 0.32 states per eV and atom at the Fermi level.", "The resistivity times λ is 86.7 × 10⁻¹⁶ Ω m² in the ab plane and 22.5 along c, with a harmonic mean of 44.4."]}, "run_times": {"this_property": ["r²SCAN single point with band energies, 2 runs (9 atoms, 270 k-points): 28 s (bands at 49 k-points) and 40 s (bands at 108 k-points) on 4 vCPUs (AMD EPYC).", "r²SCAN single point with band energies (9 atoms, 270 k-points, bands at 320 k-points): 30 s on 16 vCPUs (AMD EPYC).", "BoltzTraP2, band interpolation and Boltzmann transport, 2 runs (9 atoms, 5 bands): 3 s (49 irreducible k-points) and 3 s (108 irreducible k-points) on 4 vCPUs.", "Together these used 13 vCPU-minutes."]}}